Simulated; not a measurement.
{"formula": "Tl2BeSiTe4", "space_group": "I-42m", "property": "refractive index and optical absorption", "method": {"name": "r²SCAN+rVV10 by independent particles, moved to HSE06's gap, without excitons, local fields, phonons or spin–orbit coupling", "program": "dft", "known_error": "In our tests on 54 crystals with direct gaps over 1.2 eV, it missed the refractive index measured below the gap by 3% on average, while Abbe numbers were about a quarter too high, and absorption near the edge was often only half the measured."}, "notes": ["If p, d or f levels of Tl and Te form a band edge, spin–orbit coupling mixes them, which can brighten a weak or forbidden transition, though not one that parity forbids, and can shrink the spread between polarisations.", "The onsets share the error of HSE06's gap. In our tests on 56 compounds of Tl, Pb or Bi, HSE06 without spin–orbit coupling missed the measured gap by 0.5 eV on average, and was usually too wide.", "Coordinates of k are in the reciprocal axes of the conventional cell.", "The remaining notes are on the crystal's structure and ground state.", "The ground state's two gaps alone don't show whether spin–orbit coupling has inverted the bands.", "Without spin–orbit coupling, a narrow gap in r²SCAN+rVV10 of a compound of Sb, Te, Hg or Tl can be too wide as well as too narrow.", "With spin–orbit coupling a gap in r²SCAN+rVV10 is usually too narrow, unless the bands are inverted, so it needn't be nearer the real one than the gap without."], "caution": "Some of these results are doubtful; see the notes after them.", "structure": {"cell": {"a": 8.444, "c": 6.559}, "sites": [["Tl", "4c", 0, 0.5, 0], ["Be", "2a", 0, 0, 0], ["Si", "2b", 0, 0, 0.5], ["Te", "8i", 0.1597, 0.1597, 0.2463]], "relaxed_in": "r²SCAN+rVV10", "starting_structure": "a calculated one, made by putting other elements into a structure from the Materials Project or the Crystallography Open Database and relaxing it with the learned potential PET-OMat"}, "values": {"refractive_index_at_long_wavelengths": 3.32, "electronic_permittivity": 11.1, "refractive_index_at_589_nm": 4.03, "refractive_index_at_589_nm_by_polarisation": {"across c": 3.91, "along c": 4.3}, "birefringence_at_long_wavelengths": 0.128, "birefringence_at_589_nm": 0.39, "abbe_number": null, "onset_of_direct_absorption_at_1_per_μm_eV": 1.24, "onset_above_band_gap_eV": 0.49, "onset_of_direct_absorption_at_10_per_μm_eV": 2.03, "direct_absorption_at_589_nm_per_μm": 12, "efficiency_of_an_ideal_solar_cell_0.5_μm_thick_by_direct_absorption_percent": 16.7}, "ground_state": {"method": "r²SCAN+rVV10", "program": "dft", "energy_above_hull_meV_per_atom": 10, "magnetic_order": "none"}, "notes_on_the_results": {"notes": ["Every transition is moved up by 0.13 eV, which makes the least direct gap 0.81 eV, as in HSE06. The band gap in HSE06 is 0.75 eV, and without phonons nothing is absorbed between the two.", "The transition across r²SCAN+rVV10's least direct gap, at the zone-boundary point k = (1, 0, 0), is forbidden or nearly so: its Kane energy 2|p|²/m is under 0.01 eV. The first transition at that point whose mean Kane energy is 1 eV or more lies 1.32 eV higher.", "Direct absorption that is under 1 per μm, but can still matter in a thick piece, begins at the least direct gap of 0.81 eV.", "Some polarisation reaches 1 per μm at 1.18 eV, and at 1.83 eV all of them do, a spread of 0.65 eV. By axis, it is first reached at 1.18 eV across c and 1.83 eV along c.", "Up to 8 eV, the mean ε₂, smoothed by 0.1 eV, has a peak of 19 at 3.4 eV.", "Light of 589 nm lies above the direct gap, so the index there is the real part of a complex one, which we haven't tested and which can change fast with the wavelength. The mean index rises by 0.0911 from 656 to 486 nm, for an Abbe number of 33.3, which doesn't count, since the crystal absorbs at or near those wavelengths.", "Sunlight (AM1.5G) offers 57.4 mA/cm² above the band gap of 0.75 eV, of which a film 500 nm thick on a mirror, with no reflection at its front, absorbs 39.0 by direct transitions. With only the radiative loss of a perfect absorber with that gap, a film's efficiency would be 16.7%.", "Spin–orbit coupling, which is left out, narrows the least direct gap by 0.19 eV, and may move the onsets by as much.", "Spin–orbit coupling may invert these bands, which would make this spectrum's edge false."]}, "run_times": {"this_property": ["HSE06 single point with band energies (8 atoms, 4×4×4 k-mesh, bands at 3 k-points): 42 s on 16 vCPUs (Intel Xeon).", "r²SCAN+rVV10 single point with independent-particle optics (8 atoms, 192 k-points, 48-point k-mesh for the optics, 90 bands, k·p interpolation between the k-points): 50 s on 4 vCPUs (Intel Xeon).", "r²SCAN+rVV10 single point with independent-particle optics (8 atoms, 192 k-points, 1 k-point for the optics, 14 empty bands): 38 s on 4 vCPUs (Intel Xeon).", "Together these used 17 vCPU-minutes."]}}